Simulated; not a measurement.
{"material": "monolayer ZrS₃ on Ni(111)", "family": "contacts to monolayer semiconductors", "design": {"channel": "ZrS3", "contact": "Ni", "face": null}, "system": "monolayer ZrS₃ on Ni(111)", "channel": "ZrS₃", "contact": "Ni", "contact_structure": "fcc", "contact_face": "(111)", "method": "One unstrained sheet on a slab of the contact, relaxed in r²SCAN+rVV10 by our DFT code, with 0.1 eV of Gaussian smearing, from a structure that the learned potential PET-MAD had chosen and relaxed. The free sheet's HSE06 band edges, with spin–orbit shifts from r²SCAN in VASP, are placed by the electrostatic potential at the sheet's innermost atoms. The values are the cells' weighted mean.", "check_against_measurements": {"summary": "Against published spectra of 18 monolayers on clean conductors (such as those of Bruix et al.), hole barriers were 0.20 eV off (root mean square, and 0.64 at worst), and the change from one channel to another 0.13 eV off, while three monolayer transistors' electron barriers (Xing et al. and Liu et al.) were 0.16 to 0.63 eV under the calculated ones. The change from one contact to another is much less sure: in those spectra it was 0.23 eV off, no better than predicting no change (0.20), and in devices, mostly of thicker flakes that were calculated as one sheet, it was 0.34 eV off against 0.42, a gain that rests on one laboratory's series, with only 5 of 14 large calculated changes measured at half their size or more. One more measured contact gave no result, as its relaxation didn't settle. A later comparison, with one spectrum each of MoSSe, WSSe, PtTe₂, phosphorene, arsenene and PbI₂ (such as that of Sakano et al.), was worse: their hole barriers were 0.38 eV off (0.73 for phosphorene), and a change of channel 0.41 eV, against 0.73 for predicting none. Beyond those, only the dichalcogenides of Mo and W, PtSe₂, InSe and GaSe were compared. The other properties, the metallic compounds and most of the other contacts weren't.", "properties": {"electron barrier": {"bar": "missed, with an error of 0.23 eV in a change of contact in spectra, against 0.20 for predicting no change, though it met the bar in devices and, over all the spectra, for a change of channel", "least_change_taken_as_resolved": "0.45 eV"}, "hole barrier": {"bar": "missed, with an error of 0.23 eV in a change of contact in spectra, against 0.20 for predicting no change, though it met the bar in devices and, over all the spectra, for a change of channel", "least_change_taken_as_resolved": "0.45 eV"}}, "failed": {"a barrier's change between two contacts, against spectra": "an error in a change of 0.23 eV, against a bar of 0.40 and 0.20 for predicting no change, though it beat that against devices"}}, "limits": "This is an ideal, clean and static contact to an undoped sheet, unlike a metal that is evaporated straight onto one. The free sheet's edges are moved rigidly, which leaves out the contact's screening of the gap and the mixing of their states. Barriers read from transistors can be far lower. Only pure Fe, Co and Ni have spin, and no charge density wave is looked for, though a contact's free top layer can relax into one. The sheet can shift one thin slab's work function by up to about 0.3 eV.", "caution": "Some of these results are doubtful; see the notes after them.", "definitions": "The electron barrier is the sheet's conduction edge less the Fermi level, and the hole barrier the Fermi level less its valence edge. The spacing is between the two facing planes of atoms. The work of separation parts the two without letting either relax.", "free_sheet": {"structure": "ZrSe₃ type", "lattice_A": [3.635, 5.155], "ionisation_energy_eV": 6.634, "electron_affinity_eV": 4.61}, "values": {"electron_barrier_eV": 0.223, "hole_barrier_eV": 1.801, "work_function_of_slab_underside_eV": 5.029, "vacuum_level_change_on_adding_sheet_eV": -0.138, "rigid_work_of_separation_J_per_m2": 2.372, "spacing_between_outer_planes_A": 1.857}, "cells": [{"contact_thickness": "5 planes", "contact_strains": [0.022, -0.0389], "area_A2": 56.21, "weight": 0.5, "values": {"electron_barrier_eV": 0.22, "hole_barrier_eV": 1.803, "work_function_of_slab_underside_eV": 5.023, "vacuum_level_change_on_adding_sheet_eV": -0.135, "rigid_work_of_separation_J_per_m2": 2.348, "spacing_between_outer_planes_A": 1.856}, "largest_force_eV_per_A": 0.015, "structure_from_learned_potential": {"cell_A": [[3.635, 5.155, 0.0], [-7.269, 5.155, 0.0], [0.0, 0.0, 29.621]], "symbols": ["Zr", "Zr", "S", "S", "S", "S", "S", "S", "Zr", "Zr", "S", "S", "S", "S", "S", "S", "Zr", "Zr", "S", "S", "S", "S", "S", "S", "Ni", "Ni", "Ni", "Ni", "Ni", "Ni", "Ni", "Ni", "Ni", "Ni", "Ni", "Ni", "Ni", "Ni", "Ni", "Ni", "Ni", "Ni", "Ni", "Ni", "Ni", "Ni", "Ni", "Ni", "Ni", "Ni", "Ni", "Ni", "Ni", "Ni", "Ni", "Ni", "Ni", "Ni", "Ni", "Ni", "Ni", "Ni", "Ni", "Ni", "Ni", "Ni", "Ni", "Ni", "Ni", "Ni", "Ni", "Ni", "Ni", "Ni", "Ni", "Ni", "Ni", "Ni", "Ni"], "positions_A": [[-8.187, 12.232, 21.063], [-6.367, 14.808, 18.296], [-8.143, 13.483, 16.831], [-6.367, 13.272, 22.613], [-8.132, 16.0, 16.711], [-6.376, 16.346, 22.612], [-8.228, 14.804, 20.088], [-6.382, 17.38, 19.192], [-4.561, 7.074, 21.045], [-2.76, 9.64, 18.175], [-4.558, 8.268, 16.766], [-2.745, 8.109, 22.612], [-4.579, 11.012, 16.78], [-2.735, 11.194, 22.616], [-4.547, 9.65, 20.07], [-2.74, 12.226, 19.159], [-4.544, 12.231, 21.052], [-2.716, 14.804, 18.197], [-4.614, 13.611, 16.714], [-2.734, 13.268, 22.611], [-4.576, 16.127, 16.846], [-2.73, 16.355, 22.621], [-4.517, 14.812, 20.1], [-2.722, 17.392, 19.201], [0.054, 0.05, 14.985], [-0.267, 2.365, 14.934], [-2.597, 3.319, 15.044], [-4.933, 4.284, 15.043], [1.692, 3.806, 14.984], [-0.606, 4.714, 15.044], [-2.935, 5.684, 15.02], [-5.264, 6.643, 14.944], [1.377, 6.124, 14.992], [-0.952, 7.071, 15.036], [-3.261, 8.041, 14.986], [-4.185, 9.06, 12.985], [-0.881, 1.093, 12.985], [0.441, 7.186, 12.985], [-1.872, 8.123, 12.985], [1.101, 2.499, 12.985], [-1.212, 3.436, 12.985], [-3.524, 4.374, 12.985], [-5.838, 5.311, 12.985], [0.771, 4.842, 12.985], [-1.542, 5.78, 12.985], [-3.855, 6.717, 12.985], [-4.736, 7.81, 10.977], [2.203, 4.999, 10.977], [-0.11, 5.936, 10.977], [-2.423, 6.873, 10.977], [0.551, 1.25, 10.977], [-1.762, 2.187, 10.977], [-4.075, 3.124, 10.977], [-2.754, 9.216, 10.977], [0.22, 3.593, 10.977], [-2.093, 4.53, 10.977], [-4.406, 5.467, 10.977], [-5.287, 6.561, 8.982], [1.652, 3.749, 8.982], [-0.661, 4.686, 8.982], [-2.974, 5.623, 8.982], [0.0, 0.0, 8.982], [1.322, 6.092, 8.982], [-0.991, 7.029, 8.982], [-3.304, 7.966, 8.982], [-0.33, 2.343, 8.982], [-2.643, 3.28, 8.982], [-4.956, 4.218, 8.982], [-5.838, 5.311, 7.0], [1.101, 2.499, 7.0], [-1.212, 3.436, 7.0], [-3.524, 4.374, 7.0], [-4.185, 9.06, 7.0], [0.771, 4.842, 7.0], [-1.542, 5.78, 7.0], [-3.855, 6.717, 7.0], [-0.881, 1.093, 7.0], [0.441, 7.186, 7.0], [-1.872, 8.123, 7.0]]}, "structure_after_dft": {"cell_A": [[3.635, 5.155, 0.0], [-7.269, 5.155, 0.0], [0.0, 0.0, 29.621]], "symbols": ["Zr", "Zr", "S", "S", "S", "S", "S", "S", "Zr", "Zr", "S", "S", "S", "S", "S", "S", "Zr", "Zr", "S", "S", "S", "S", "S", "S", "Ni", "Ni", "Ni", "Ni", "Ni", "Ni", "Ni", "Ni", "Ni", "Ni", "Ni", "Ni", "Ni", "Ni", "Ni", "Ni", "Ni", "Ni", "Ni", "Ni", "Ni", "Ni", "Ni", "Ni", "Ni", "Ni", "Ni", "Ni", "Ni", "Ni", "Ni", "Ni", "Ni", "Ni", "Ni", "Ni", "Ni", "Ni", "Ni", "Ni", "Ni", "Ni", "Ni", "Ni", "Ni", "Ni", "Ni", "Ni", "Ni", "Ni", "Ni", "Ni", "Ni", "Ni", "Ni"], "positions_A": [[-8.188, 12.228, 21.103], [-6.369, 14.802, 18.351], [-8.13, 13.517, 16.904], [-6.367, 13.271, 22.661], [-8.159, 16.035, 16.774], [-6.374, 16.339, 22.659], [-8.227, 14.808, 20.163], [-6.379, 17.381, 19.25], [-4.557, 7.074, 21.098], [-2.769, 9.659, 18.222], [-4.525, 8.252, 16.856], [-2.738, 8.103, 22.669], [-4.601, 11.043, 16.874], [-2.734, 11.19, 22.667], [-4.548, 9.648, 20.148], [-2.735, 12.224, 19.221], [-4.546, 12.226, 21.102], [-2.704, 14.788, 18.237], [-4.578, 13.567, 16.79], [-2.733, 13.265, 22.665], [-4.594, 16.088, 16.924], [-2.734, 16.352, 22.67], [-4.516, 14.8, 20.171], [-2.726, 17.383, 19.257], [0.028, 0.064, 15.007], [-0.281, 2.387, 14.903], [-2.587, 3.31, 14.996], [-4.93, 4.277, 15.086], [1.699, 3.778, 15.008], [-0.617, 4.714, 15.086], [-2.931, 5.675, 14.99], [-5.27, 6.614, 14.91], [1.377, 6.11, 14.978], [-0.961, 7.068, 15.032], [-3.267, 8.038, 14.974], [-4.185, 9.06, 12.975], [-0.881, 1.093, 12.975], [0.441, 7.186, 12.975], [-1.872, 8.123, 12.975], [1.101, 2.499, 12.975], [-1.212, 3.436, 12.975], [-3.524, 4.374, 12.975], [-5.838, 5.311, 12.975], [0.771, 4.842, 12.975], [-1.542, 5.78, 12.975], [-3.855, 6.717, 12.975], [-4.736, 7.81, 10.963], [2.203, 4.999, 10.963], [-0.11, 5.936, 10.963], [-2.423, 6.873, 10.963], [0.551, 1.25, 10.963], [-1.762, 2.187, 10.963], [-4.075, 3.124, 10.963], [-2.754, 9.216, 10.963], [0.22, 3.593, 10.963], [-2.093, 4.53, 10.963], [-4.406, 5.467, 10.963], [-5.287, 6.561, 8.956], [1.652, 3.749, 8.956], [-0.661, 4.686, 8.956], [-2.974, 5.623, 8.956], [0.0, 0.0, 8.956], [1.322, 6.092, 8.956], [-0.991, 7.029, 8.956], [-3.304, 7.966, 8.956], [-0.33, 2.343, 8.956], [-2.643, 3.28, 8.956], [-4.956, 4.218, 8.956], [-5.838, 5.311, 6.964], [1.101, 2.499, 6.964], [-1.212, 3.436, 6.964], [-3.524, 4.374, 6.964], [-4.185, 9.06, 6.964], [0.771, 4.842, 6.964], [-1.542, 5.78, 6.964], [-3.855, 6.717, 6.964], [-0.881, 1.093, 6.964], [0.441, 7.186, 6.964], [-1.872, 8.123, 6.964]]}}, {"contact_thickness": "6 planes", "contact_strains": [0.022, -0.0389], "area_A2": 56.21, "weight": 0.5, "values": {"electron_barrier_eV": 0.225, "hole_barrier_eV": 1.799, "work_function_of_slab_underside_eV": 5.035, "vacuum_level_change_on_adding_sheet_eV": -0.141, "rigid_work_of_separation_J_per_m2": 2.396, "spacing_between_outer_planes_A": 1.857}, "largest_force_eV_per_A": 0.02, "structure_from_learned_potential": {"cell_A": [[3.635, 5.155, 0.0], [-7.269, 5.155, 0.0], [0.0, 0.0, 31.624]], "symbols": ["Zr", "Zr", "S", "S", "S", "S", "S", "S", "Zr", "Zr", "S", "S", "S", "S", "S", "S", "Zr", "Zr", "S", "S", "S", "S", "S", "S", "Ni", "Ni", "Ni", "Ni", "Ni", "Ni", "Ni", "Ni", "Ni", "Ni", "Ni", "Ni", "Ni", "Ni", "Ni", "Ni", "Ni", "Ni", "Ni", "Ni", "Ni", "Ni", "Ni", "Ni", "Ni", "Ni", "Ni", "Ni", "Ni", "Ni", "Ni", "Ni", "Ni", "Ni", "Ni", "Ni", "Ni", "Ni", "Ni", "Ni", "Ni", "Ni", "Ni", "Ni", "Ni", "Ni", "Ni", "Ni", "Ni", "Ni", "Ni", "Ni", "Ni", "Ni", "Ni", "Ni", "Ni", "Ni", "Ni", "Ni", "Ni", "Ni", "Ni", "Ni", "Ni", "Ni"], "positions_A": [[-0.602, 9.878, 23.05], [1.202, 12.45, 20.179], [-0.595, 11.077, 18.77], [1.214, 10.91, 24.62], [-0.616, 13.823, 18.784], [1.225, 13.997, 24.619], [-0.586, 12.456, 22.074], [1.222, 15.034, 21.162], [3.052, 4.727, 23.056], [4.882, 7.303, 20.199], [2.981, 6.115, 18.717], [4.861, 5.761, 24.618], [3.02, 8.628, 18.852], [4.866, 8.849, 24.624], [3.083, 7.309, 22.105], [4.873, 9.89, 21.206], [3.042, 9.882, 23.069], [4.864, 12.463, 20.305], [3.089, 11.14, 18.839], [4.863, 10.922, 24.619], [3.102, 13.653, 18.716], [4.852, 13.992, 24.615], [3.001, 12.456, 22.094], [4.848, 15.032, 21.198], [0.064, 0.022, 16.94], [-0.275, 2.371, 17.049], [-2.604, 3.341, 17.025], [-4.933, 4.3, 16.949], [1.707, 3.781, 16.997], [-0.621, 4.728, 17.042], [-2.93, 5.697, 16.99], [-5.247, 6.618, 16.988], [1.37, 6.131, 17.043], [-0.967, 7.095, 17.047], [-3.25, 8.017, 16.989], [-4.185, 9.06, 14.99], [-0.881, 1.093, 14.99], [0.441, 7.186, 14.99], [-1.872, 8.123, 14.99], [1.101, 2.499, 14.99], [-1.212, 3.436, 14.99], [-3.524, 4.374, 14.99], [-5.838, 5.311, 14.99], [0.771, 4.842, 14.99], [-1.542, 5.78, 14.99], [-3.855, 6.717, 14.99], [-4.736, 7.81, 12.984], [2.203, 4.999, 12.984], [-0.11, 5.936, 12.984], [-2.423, 6.873, 12.984], [0.551, 1.25, 12.984], [-1.762, 2.187, 12.984], [-4.075, 3.124, 12.984], [-2.754, 9.216, 12.984], [0.22, 3.593, 12.984], [-2.093, 4.53, 12.984], [-4.406, 5.467, 12.984], [-5.287, 6.561, 10.978], [1.652, 3.749, 10.978], [-0.661, 4.686, 10.978], [-2.974, 5.623, 10.978], [0.0, 0.0, 10.978], [1.322, 6.092, 10.978], [-0.991, 7.029, 10.978], [-3.304, 7.966, 10.978], [-0.33, 2.343, 10.978], [-2.643, 3.28, 10.978], [-4.956, 4.218, 10.978], [-5.838, 5.311, 8.982], [1.101, 2.499, 8.982], [-1.212, 3.436, 8.982], [-3.524, 4.374, 8.982], [-4.185, 9.06, 8.982], [0.771, 4.842, 8.982], [-1.542, 5.78, 8.982], [-3.855, 6.717, 8.982], [-0.881, 1.093, 8.982], [0.441, 7.186, 8.982], [-1.872, 8.123, 8.982], [-2.754, 9.216, 7.0], [0.551, 1.25, 7.0], [-1.762, 2.187, 7.0], [-4.075, 3.124, 7.0], [-4.736, 7.81, 7.0], [0.22, 3.593, 7.0], [-2.093, 4.53, 7.0], [-4.406, 5.467, 7.0], [2.203, 4.999, 7.0], [-0.11, 5.936, 7.0], [-2.423, 6.873, 7.0]]}, "structure_after_dft": {"cell_A": [[3.635, 5.155, 0.0], [-7.269, 5.155, 0.0], [0.0, 0.0, 31.624]], "symbols": ["Zr", "Zr", "S", "S", "S", "S", "S", "S", "Zr", "Zr", "S", "S", "S", "S", "S", "S", "Zr", "Zr", "S", "S", "S", "S", "S", "S", "Ni", "Ni", "Ni", "Ni", "Ni", "Ni", "Ni", "Ni", "Ni", "Ni", "Ni", "Ni", "Ni", "Ni", "Ni", "Ni", "Ni", "Ni", "Ni", "Ni", "Ni", "Ni", "Ni", "Ni", "Ni", "Ni", "Ni", "Ni", "Ni", "Ni", "Ni", "Ni", "Ni", "Ni", "Ni", "Ni", "Ni", "Ni", "Ni", "Ni", "Ni", "Ni", "Ni", "Ni", "Ni", "Ni", "Ni", "Ni", "Ni", "Ni", "Ni", "Ni", "Ni", "Ni", "Ni", "Ni", "Ni", "Ni", "Ni", "Ni", "Ni", "Ni", "Ni", "Ni", "Ni", "Ni"], "positions_A": [[-0.595, 9.881, 23.11], [1.193, 12.465, 20.234], [-0.561, 11.056, 18.863], [1.225, 10.91, 24.681], [-0.64, 13.849, 18.885], [1.229, 13.997, 24.678], [-0.587, 12.455, 22.158], [1.228, 15.03, 21.232], [3.051, 4.723, 23.113], [4.893, 7.284, 20.245], [3.019, 6.066, 18.799], [4.864, 5.762, 24.676], [2.999, 8.589, 18.936], [4.864, 8.85, 24.682], [3.084, 7.298, 22.183], [4.872, 9.88, 21.269], [3.045, 9.881, 23.116], [4.864, 12.454, 20.365], [3.105, 11.168, 18.918], [4.866, 10.924, 24.673], [3.072, 13.682, 18.788], [4.858, 13.991, 24.671], [3.004, 12.46, 22.176], [4.853, 15.034, 21.262], [0.051, 0.044, 16.91], [-0.284, 2.369, 17.097], [-2.594, 3.332, 17.0], [-4.934, 4.268, 16.922], [1.712, 3.768, 16.988], [-0.627, 4.721, 17.038], [-2.935, 5.693, 16.984], [-5.239, 6.591, 17.02], [1.38, 6.12, 17.009], [-0.963, 7.086, 17.097], [-3.271, 8.03, 17.019], [-4.185, 9.06, 14.983], [-0.881, 1.093, 14.983], [0.441, 7.186, 14.983], [-1.872, 8.123, 14.983], [1.101, 2.499, 14.983], [-1.212, 3.436, 14.983], [-3.524, 4.374, 14.983], [-5.838, 5.311, 14.983], [0.771, 4.842, 14.983], [-1.542, 5.78, 14.983], [-3.855, 6.717, 14.983], [-4.736, 7.81, 12.974], [2.203, 4.999, 12.974], [-0.11, 5.936, 12.974], [-2.423, 6.873, 12.974], [0.551, 1.25, 12.974], [-1.762, 2.187, 12.974], [-4.075, 3.124, 12.974], [-2.754, 9.216, 12.974], [0.22, 3.593, 12.974], [-2.093, 4.53, 12.974], [-4.406, 5.467, 12.974], [-5.287, 6.561, 10.96], [1.652, 3.749, 10.96], [-0.661, 4.686, 10.96], [-2.974, 5.623, 10.96], [0.0, 0.0, 10.96], [1.322, 6.092, 10.96], [-0.991, 7.029, 10.96], [-3.304, 7.966, 10.96], [-0.33, 2.343, 10.96], [-2.643, 3.28, 10.96], [-4.956, 4.218, 10.96], [-5.838, 5.311, 8.951], [1.101, 2.499, 8.951], [-1.212, 3.436, 8.951], [-3.524, 4.374, 8.951], [-4.185, 9.06, 8.951], [0.771, 4.842, 8.951], [-1.542, 5.78, 8.951], [-3.855, 6.717, 8.951], [-0.881, 1.093, 8.951], [0.441, 7.186, 8.951], [-1.872, 8.123, 8.951], [-2.754, 9.216, 6.959], [0.551, 1.25, 6.959], [-1.762, 2.187, 6.959], [-4.075, 3.124, 6.959], [-4.736, 7.81, 6.959], [0.22, 3.593, 6.959], [-2.093, 4.53, 6.959], [-4.406, 5.467, 6.959], [2.203, 4.999, 6.959], [-0.11, 5.936, 6.959], [-2.423, 6.873, 6.959]]}}], "notes_on_the_results": {"notes": ["in the slab's own method the sheet's conduction edge lies at +0.01 eV from the Fermi level, so with 0.1 eV of smearing electrons enter that band and hold the Fermi level there; the electron barrier uses HSE06's edge with its spin–orbit shift, which lies at +0.21 eV from that one", "a bond in the sheet has changed by over 10%, so the barriers only say where the free sheet's edges would lie"]}, "run_times": ["starting structure from the learned potential PET-MAD, 2 runs (79 to 90 atoms): 84 to 86 s each on 16 vCPUs (AMD EPYC).", "r²SCAN+rVV10 relaxation in our DFT code, 2 runs (79 to 90 atoms): 859 to 1,235 s each on 60 vCPUs (AMD EPYC, Intel Xeon).", "r²SCAN+rVV10 single point in our DFT code, 2 runs (79 to 90 atoms): 2,011 to 2,021 s each on 60 vCPUs (AMD EPYC, Intel Xeon).", "r²SCAN+rVV10 single points on the whole and its two parts in our DFT code, 2 runs (79 to 90 atoms): 777 to 821 s each on 60 vCPUs (AMD EPYC, Intel Xeon)."]}